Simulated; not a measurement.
{"formula": "K3NaRu2O8", "space_group": "C2/c", "property": "Mössbauer parameters", "of": {"nucleus": "99Ru"}, "method": {"name": "r²SCAN", "program": "dft", "known_error": "In our tests its isomer shifts missed 11 measured ones by 0.06 mm/s on average, of a range of 1.9."}, "notes": ["The parameters are for atoms at rest. Velocities are for the γ ray of 89.4 keV. The coupling is eQVzz, for the excited level's tabulated quadrupole moment Q of +231 mb (Stone, IAEA, INDC(NDS)-0833, 2021).", "The hyperfine field rests on the calculated magnetic order, leaves out its orbital and dipolar parts, which can be as large, and isn't given as a value. In our tests on two oxides, with parallel spins, it was 0.9 and 2.9 times the measured one.", "The isomer shift is against Ru metal, from the density at the nucleus by a straight line that is fitted to the measured shifts of 11 sites. Four of those are complex ions, which we calculated in salts of our own choice. We haven't compared this nucleus's calculated couplings with measured ones.", "The gradients are those of the magnetic state, whose order, uneven filling of the orbitals or slight distortion can give a site a gradient or an asymmetry that the structure's symmetry forbids.", "The gradient at Ru depends on how its open d shell is filled, which spin–orbit coupling, left out here, can change. In our tests on four salts of Fe with nearly degenerate d orbitals, the splittings were mostly 1.6 to 3 times too large.", "Where the asymmetry is near 1, the signs and Vzz's axis say little.", "The remaining notes are on the crystal's structure and ground state.", "r²SCAN can choose the wrong magnetic order, or give one to a crystal that really has none."], "caution": "The crystal's structure or ground state is in some doubt; see the notes after the results.", "structure": {"cell": {"a": 10.244, "b": 5.958, "c": 15.145, "beta": 91.42}, "sites": [["K", "4e", 0, 0.0672, 0.25], ["K", "8f", 0.1706, 0.4705, 0.9188], ["Na", "4a", 0, 0, 0], ["Ru", "8f", 0.1648, 0.4749, 0.6427], ["O", "8f", 0.0677, 0.2336, 0.6234], ["O", "8f", 0.0836, 0.305, 0.0824], ["O", "8f", 0.1818, 0.4316, 0.2521], ["O", "8f", 0.1851, 0.0481, 0.4128]], "relaxed_in": "r²SCAN", "starting_structure": "a calculated one from the Materials Project"}, "values": {"sites": {"Ru": {"isomer_shift_mm_per_s": 0.45, "quadrupole_coupling_mm_per_s": 0.17, "Vzz_1e21_V_per_m2": 2.26, "asymmetry": 0.86, "Vzz_axis": "at 52° to its shortest bond (to O)", "contact_hyperfine_field_T": null}}}, "ground_state": {"method": "r²SCAN", "program": "dft", "energy_above_hull_meV_per_atom": 21, "magnetic_order": "antiferromagnetic"}, "notes_on_the_results": {"notes": ["At Ru the calculation gives a contact hyperfine field of size 31.1 T.", "By Löwdin's projections, Ru's d orbitals hold 5.99 electrons, and dxy + dx²−y² − (dxz + dyz)/2 − dz² is +0.01, with z along the axis of Vzz. These counts move charge from anions to cations, so they compare only between sites with like neighbours, and to about 0.03 electron. A positive imbalance makes Vzz more positive, but uneven p orbitals, which aren't counted, often outweigh it.", "The remaining notes are on the crystal's structure and ground state.", "Without a U, the gap in r²SCAN of a compound with moments on an open d shell can be several times too narrow.", "The ground state leaves out spin–orbit coupling, which is strong on Ru, and can change or remove the moments, and with them the order and any gap."]}, "run_times": {"this_property": ["r²SCAN single point with electric field gradients (56 atoms, 48 k-points, spin-polarised): 1.9 min on 16 vCPUs (AMD EPYC).", "r²SCAN single point (56 atoms, 48 k-points, spin-polarised): 2.0 min on 16 vCPUs (AMD EPYC).", "Together these used 62 vCPU-minutes."]}}